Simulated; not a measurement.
{"formula": "BaZr(PO4)2", "space_group": "C2/m", "property": "infrared spectrum", "method": {"name": "r²SCAN, from the harmonic vibrations at Γ and the Born charges", "program": "dft", "known_error": "In our tests of r²SCAN on 200 measured infrared and Raman lines of 41 crystals, half of the frequencies were within 1.6% and nine in ten within 7%, soft ones worst, but no intensity was compared with a measurement."}, "notes": ["By symmetry, the optical modes are 9Ag + 6Bg, seen in Raman spectra alone; and 7Au + 11Bu, seen in infrared spectra alone.", "The lines are at their harmonic, transverse frequencies. Stability away from Γ wasn't calculated. Intensities are areas, averaged over directions and for a mole of the formula as it's written. A relative one has the largest as 100, and is null where symmetry forbids the line. Brackets give the direction of the field that is absorbed. Only the main shares of the kinetic energy are given. A line with no motion named may still stretch bonds.", "The remaining notes are on the crystal's structure and ground state.", "The gap in r²SCAN is typically 20 to 30% too narrow, by our tests."], "structure": {"cell": {"a": 8.564, "b": 5.334, "c": 7.911, "beta": 93.41}, "sites": [["Ba", "2a", 0, 0, 0], ["Zr", "2c", 0, 0, 0.5], ["P", "4i", 0.3638, 0, 0.7209], ["O", "4i", 0.2287, 0, 0.5846], ["O", "4i", 0.3125, 0, 0.9003], ["O", "8j", 0.0351, 0.2645, 0.3093]], "relaxed_in": "r²SCAN", "starting_structure": "a calculated one from the Materials Project"}, "values": {"infrared_active_lines": 18, "strongest_line_cm-1": 948, "its_intensity_km_per_mol": 3008, "total_intensity_km_per_mol": 11642, "highest_polar_longitudinal_frequency_cm-1": 1191, "lines": [{"frequency_cm-1": 43, "symmetry": "Au (∥ b)", "relative_intensity": 3, "raman_active": false, "kinetic_energy": "Ba 51%, O 38%"}, {"frequency_cm-1": 60, "symmetry": "Bu (⊥ b)", "relative_intensity": 1, "raman_active": false, "kinetic_energy": "Ba 66%"}, {"frequency_cm-1": 94, "symmetry": "Bg", "relative_intensity": null, "raman_active": true, "kinetic_energy": "O 99%", "motion": "turns PO₄ groups"}, {"frequency_cm-1": 96, "symmetry": "Au (∥ b)", "relative_intensity": 0, "raman_active": false, "kinetic_energy": "O 70%, Zr 16%", "motion": "turns PO₄ groups"}, {"frequency_cm-1": 116, "symmetry": "Bu (⊥ b)", "relative_intensity": 4, "raman_active": false, "kinetic_energy": "O 56%, Ba 35%"}, {"frequency_cm-1": 134, "symmetry": "Ag", "relative_intensity": null, "raman_active": true, "kinetic_energy": "O 82%, P 18%"}, {"frequency_cm-1": 162, "symmetry": "Bu (⊥ b)", "relative_intensity": 3, "raman_active": false, "kinetic_energy": "O 54%, Ba 32%"}, {"frequency_cm-1": 169, "symmetry": "Bg", "relative_intensity": null, "raman_active": true, "kinetic_energy": "O 81%, P 19%", "motion": "shifts PO₄ groups"}, {"frequency_cm-1": 187, "symmetry": "Au (∥ b)", "relative_intensity": 0, "raman_active": false, "kinetic_energy": "O 95%", "motion": "turns PO₄ groups"}, {"frequency_cm-1": 206, "symmetry": "Ag", "relative_intensity": null, "raman_active": true, "kinetic_energy": "O 74%, P 26%", "motion": "shifts PO₄ groups"}, {"frequency_cm-1": 235, "symmetry": "Bg", "relative_intensity": null, "raman_active": true, "kinetic_energy": "O 94%", "motion": "turns PO₄ groups"}, {"frequency_cm-1": 245, "symmetry": "Bu (⊥ b)", "relative_intensity": 28, "raman_active": false, "kinetic_energy": "Zr 62%, O 32%"}, {"frequency_cm-1": 255, "symmetry": "Au (∥ b)", "relative_intensity": 27, "raman_active": false, "kinetic_energy": "Zr 49%, O 48%"}, {"frequency_cm-1": 334, "symmetry": "Ag", "relative_intensity": null, "raman_active": true, "kinetic_energy": "O 78%, P 22%"}, {"frequency_cm-1": 359, "symmetry": "Bu (⊥ b)", "relative_intensity": 21, "raman_active": false, "kinetic_energy": "Zr 59%, O 36%"}, {"frequency_cm-1": 391, "symmetry": "Bu (⊥ b)", "relative_intensity": 2, "raman_active": false, "kinetic_energy": "O 98%", "motion": "bends PO₄ groups"}, {"frequency_cm-1": 410, "symmetry": "Ag", "relative_intensity": null, "raman_active": true, "kinetic_energy": "O 100%", "motion": "bends PO₄ groups"}, {"frequency_cm-1": 416, "symmetry": "Au (∥ b)", "relative_intensity": 7, "raman_active": false, "kinetic_energy": "O 97%", "motion": "bends PO₄ groups"}, {"frequency_cm-1": 448, "symmetry": "Bg", "relative_intensity": null, "raman_active": true, "kinetic_energy": "O 100%", "motion": "bends PO₄ groups"}, {"frequency_cm-1": 523, "symmetry": "Bu (⊥ b)", "relative_intensity": 9, "raman_active": false, "kinetic_energy": "O 69%, P 30%", "motion": "bends PO₄ groups"}, {"frequency_cm-1": 542, "symmetry": "Ag", "relative_intensity": null, "raman_active": true, "kinetic_energy": "O 71%, P 29%", "motion": "bends PO₄ groups"}, {"frequency_cm-1": 576, "symmetry": "Bg", "relative_intensity": null, "raman_active": true, "kinetic_energy": "O 62%, P 38%", "motion": "bends PO₄ groups"}, {"frequency_cm-1": 579, "symmetry": "Au (∥ b)", "relative_intensity": 1, "raman_active": false, "kinetic_energy": "O 62%, P 34%", "motion": "bends PO₄ groups"}, {"frequency_cm-1": 624, "symmetry": "Bu (⊥ b)", "relative_intensity": 9, "raman_active": false, "kinetic_energy": "O 63%, P 32%", "motion": "bends PO₄ groups"}, {"frequency_cm-1": 638, "symmetry": "Ag", "relative_intensity": null, "raman_active": true, "kinetic_energy": "O 75%, P 25%", "motion": "bends PO₄ groups"}, {"frequency_cm-1": 948, "symmetry": "Au (∥ b)", "relative_intensity": 100, "raman_active": false, "kinetic_energy": "O 59%, P 41%", "motion": "stretches P–O antisymmetrically"}, {"frequency_cm-1": 962, "symmetry": "Bu (⊥ b)", "relative_intensity": 73, "raman_active": false, "kinetic_energy": "O 69%, P 31%", "motion": "stretches P–O antisymmetrically"}, {"frequency_cm-1": 966, "symmetry": "Bg", "relative_intensity": null, "raman_active": true, "kinetic_energy": "O 63%, P 37%", "motion": "stretches P–O antisymmetrically"}, {"frequency_cm-1": 987, "symmetry": "Ag", "relative_intensity": null, "raman_active": true, "kinetic_energy": "O 71%, P 29%", "motion": "stretches P–O antisymmetrically"}, {"frequency_cm-1": 1022, "symmetry": "Bu (⊥ b)", "relative_intensity": 40, "raman_active": false, "kinetic_energy": "O 92%", "motion": "stretches P–O"}, {"frequency_cm-1": 1042, "symmetry": "Ag", "relative_intensity": null, "raman_active": true, "kinetic_energy": "O 92%", "motion": "stretches P–O"}, {"frequency_cm-1": 1103, "symmetry": "Bu (⊥ b)", "relative_intensity": 57, "raman_active": false, "kinetic_energy": "O 57%, P 43%", "motion": "stretches P–O antisymmetrically"}, {"frequency_cm-1": 1191, "symmetry": "Ag", "relative_intensity": null, "raman_active": true, "kinetic_energy": "O 58%, P 42%", "motion": "stretches P–O antisymmetrically"}]}, "ground_state": {"method": "r²SCAN", "program": "dft", "energy_above_hull_meV_per_atom": 0, "magnetic_order": "none"}, "notes_on_the_results": {"notes": ["The Born charges, as means over directions and each element's atoms, are 2.72 for Ba, 5.32 for Zr, 3.97 for P and −2.00 for O."]}, "run_times": {"this_property": ["r²SCAN DFPT Γ-point phonons, permittivity and Born charges with their ground state (12 atoms, 48 k-points, further k-points of its own for the field's response): 20 s on 16 vCPUs (AMD EPYC)."]}}